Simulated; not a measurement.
{"formula": "Na3Ce2PuS6", "space_group": "C2/m", "property": "electric field gradients and quadrupole couplings", "method": {"name": "r²SCAN", "program": "dft", "known_error": "In our tests on 74 crystals, none a known magnet or with a U, 83 quadrupole couplings lay typically 10% from the measured ones, but small ones can be far off, and in four salts with nearly degenerate d orbitals Fe's Mössbauer splittings were mostly 1.6 to 3 times too large."}, "notes": ["The gradients are for atoms at rest. Vzz is the tensor's principal value of largest size. A coupling is the size of eQVzz/h, for the isotope's tabulated quadrupole moment Q (Stone, IAEA, INDC(NDS)-0833, 2021). A site's number counts its element's sites in the structure's order.", "Spin–orbit coupling is left out, which can move the gradients at and beside Ce and Pu. In our tests it moved some heavy elements' by next to nothing, and Bi's in Bi₂Se₃ by over half.", "The gradients are those of the magnetic state, whose order, uneven filling of the orbitals or slight distortion can give a site a gradient or an asymmetry that the structure's symmetry forbids. Where it makes a site's atoms differ, the largest is given. An NQR line leaves out the hyperfine field of that order, which would split it.", "The remaining notes are on the crystal's structure and ground state.", "r²SCAN leaves the 4f electron of trivalent Ce at the Fermi level, which can make an insulator a metal. A partly filled 4f shell has several states in r²SCAN, and a calculation can end in one that is up to 0.1 eV per atom above the lowest.", "A partly filled 5f shell has several states in r²SCAN, and a calculation can end in one that is up to 0.1 eV per atom above the lowest, with another gap and another ranking of the magnetic orders.", "r²SCAN puts the filled 5f levels of plutonium too high and the empty ones too low, so the real gap may be much wider than r²SCAN's.", "r²SCAN can choose the wrong magnetic order, or give one to a crystal that really has none."], "caution": "The crystal's structure or ground state is in some doubt; see the notes after the results.", "structure": {"cell": {"a": 7.188, "b": 12.417, "c": 7.023, "beta": 109.87}, "sites": [["Na", "2a", 0, 0, 0], ["Na", "4g", 0, 0.3336, 0], ["Ce", "4h", 0, 0.1666, 0.5], ["Pu", "2d", 0, 0.5, 0.5], ["S", "4i", 0.2484, 0, 0.7333], ["S", "8j", 0.2424, 0.3357, 0.7338]], "relaxed_in": "r²SCAN", "starting_structure": "a calculated one from the Alexandria database"}, "values": {"sites": {"Na1": {"Vzz_1e21_V_per_m2": 0.132, "asymmetry": 0.7, "Vzz_axis": "towards a neighbouring S", "isotope": "23Na", "quadrupole_coupling_size_MHz": 0.332, "highest_NQR_line_MHz": 0.179}, "Na2": {"Vzz_1e21_V_per_m2": -0.088, "asymmetry": 0.08, "Vzz_axis": "at 12° to its shortest bond (to S)", "isotope": "23Na", "quadrupole_coupling_size_MHz": 0.222, "highest_NQR_line_MHz": 0.111}, "Ce": {"Vzz_1e21_V_per_m2": null}, "Pu": {"Vzz_1e21_V_per_m2": null}, "S1": {"Vzz_1e21_V_per_m2": 0.36, "asymmetry": 0.72, "isotope": "33S", "quadrupole_coupling_size_MHz": 0.597, "highest_NQR_line_MHz": 0.323}, "S2": {"Vzz_1e21_V_per_m2": 0.67, "asymmetry": 0.15, "isotope": "33S", "quadrupole_coupling_size_MHz": 1.13, "highest_NQR_line_MHz": 0.567}}}, "ground_state": {"method": "r²SCAN", "program": "dft", "energy_above_hull_meV_per_atom": 0, "magnetic_order": "antiferromagnetic"}, "notes_on_the_results": {"notes": ["In 10²¹ V/m², Vzz comes out as +4.56 (asymmetry 0.03) at Ce and +12.1 (asymmetry 0.43) at Pu. That isn't given as a value, since the f shell may be partly filled, and this calculation can't be relied on for which of its orbitals are filled.", "The remaining notes are on the crystal's structure and ground state.", "The ground state's moments on plutonium are the spins alone, without the orbital moments that spin–orbit coupling brings. The real moments on plutonium, and their order, may be quite different, or they may vanish."]}, "run_times": {"this_property": ["r²SCAN single point with electric field gradients (24 atoms, 90 k-points, spin-polarised): 56 s on 16 vCPUs (AMD EPYC)."]}}